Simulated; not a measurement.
{"formula": "Ti2MnCu", "space_group": "P4/mmm", "property": "electric field gradients and quadrupole couplings", "method": {"name": "r²SCAN", "program": "dft", "known_error": "In our tests on 74 crystals, 83 quadrupole couplings of various elements lay typically 10% from the measured ones, and within 25% four times in five, though small ones can be far off."}, "notes": ["The gradients are for atoms at rest. Vzz is the tensor's principal value of largest size. A coupling is the size of eQVzz/h, for the isotope's tabulated quadrupole moment Q (Stone, IAEA, INDC(NDS)-0833, 2021)."], "caution": "Some of these results are doubtful; see the notes after them.", "structure": {"cell": {"a": 3.023, "c": 5.959}, "sites": [["Ti", "2g", 0, 0, 0.2349], ["Mn", "1c", 0.5, 0.5, 0], ["Cu", "1d", 0.5, 0.5, 0.5]], "relaxed_in": "r²SCAN", "starting_structure": "a calculated one from the Open Quantum Materials Database"}, "values": {"sites": {"Ti": {"Vzz_1e21_V_per_m2": 1.21, "asymmetry": 0.0, "isotope": "49Ti", "quadrupole_coupling_size_MHz": 7.23, "highest_NQR_line_MHz": 1.55}, "Mn": {"Vzz_1e21_V_per_m2": 2.55, "asymmetry": 0.0, "isotope": "55Mn", "quadrupole_coupling_size_MHz": 20.4, "highest_NQR_line_MHz": 6.11}, "Cu": {"Vzz_1e21_V_per_m2": -2.05, "asymmetry": 0.0, "Vzz_axis": "along c", "isotope": "63Cu", "quadrupole_coupling_size_MHz": 10.9, "highest_NQR_line_MHz": 5.45}}}, "ground_state": {"method": "r²SCAN", "program": "dft", "energy_above_hull_meV_per_atom": 15, "magnetic_order": "none"}, "notes_on_the_results": {"notes": ["By Löwdin's projections, Cu's d orbitals hold 9.64 electrons, and dxy + dx²−y² − (dxz + dyz)/2 − dz² is +0.01, with z along the axis of Vzz. These counts move charge from anions to cations, so they compare only between sites with like neighbours, and to about 0.03 electron. A positive imbalance makes Vzz more positive, but uneven p orbitals, which aren't counted, often outweigh it.", "At Ti and Mn, a coarser mesh of k-points may change the gradient by up to a quarter, or by 0.04 × 10²¹ V/m² where it is small.", "The remaining notes are on the crystal's structure and ground state.", "Learned potentials relaxed some other structures of this formula and put them higher, and DFT didn't calculate them, so one may still be lower."]}, "run_times": {"this_property": ["r²SCAN single point with electric field gradients (4 atoms, 17,576 k-points): 21 s on 16 vCPUs (AMD EPYC).", "r²SCAN single point with electric field gradients (4 atoms, 7,056 k-points): 32 s on 4 vCPUs (AMD EPYC).", "r²SCAN single point (4 atoms, 3,872 k-points): 23 s on 4 vCPUs (AMD EPYC).", "Together these used 9.3 vCPU-minutes."]}}